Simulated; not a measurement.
{"fragment": "SiF3CH3", "formula": "SiCH3F3", "face": "δ-Ni₂Si(100)", "about": "Part of a network of reactions for the thermal atomic layer deposition of Ni2Si on itself. The slab was cut from the crystal at rev-vdW-DF2's lattice (a = 5.016, b = 3.715, c = 7.040 Å), and is 6.9 Å thick, with its lowest 44% of atoms held and Ni outermost. In rev-vdW-DF2 it had the lowest surface energy, by only 1 to 3%, of 57 endings of 9 low-index faces that aren't polar, each in its smallest cell, at chemical potentials midway between those of the film's equilibria with its two neighbouring solids. In rev-vdW-DF2's tests of this slab with Cl, CO and an adatom, a finer k-mesh than the energies' moved an energy of adsorption by up to 0.007 eV (0.5%), a wider cell (where the site was the same) by 0.009 eV (0.7%), and more held layers by 0.07 eV (5.0%), where the percentages are of those energies' mean size. The film is taken to be this form of the crystal, though it may grow in another, or be amorphous.", "method": "Plane-wave PAW DFT. rev-vdW-DF2 made the structures and vibrations, from starts that learned potentials proposed, and r²SCAN+rVV10, optB88-vdW and RPBE are single points on those structures. optB88-vdW is close kin to rev-vdW-DF2, so their agreement shows little, and RPBE has no dispersion, so it binds large fragments too weakly. A star marks what is adsorbed. Each fragment is alone in its cell on a clean face, where a film that grows is crowded and rough. Energies are electronic, with no zero-point energy unless they say so. The slab is Ni48Si24, with its lowest 32 atoms held, in a cell of 1.05 nm² by 25 Å, with a dipole correction. Its k-mesh is 2×2 shifted for structures and 3×3 for energies, which are extrapolated from a Gaussian smearing of 0.2 eV. Each energy had a search for lower electronic states. rev-vdW-DF2's also tested for a magnet, and the other methods have spin only where it found one. Free molecules and solids were relaxed in rev-vdW-DF2 too, in cells and meshes of their own, and each method has one cutoff for them and the slab. Atoms count as bonded within 1.22 times the sum of their covalent radii plus 0.1 Å, and hollows of different stacking aren't told apart. Wavenumbers are with the slab held still, so by the reduced mass the stretch of a bond to one of its atoms is too low, by up to about half where that atom is much the lighter.", "search": "The learned potential PET-MAD relaxed 64 starts, which were made by bringing the free molecule down onto the face, so a form that lies behind a barrier isn't among them. It then tried 32 changes to the lowest. Another learned potential relaxed 96 more starts. DFT relaxed 5 of the proposed structures.", "known_errors": ["Against 9 binding energies of H, O and small molecules on Ru, Rh and Ir, derived from measurements, the mean absolute error was 0.33 eV (29% of the mean size) in rev-vdW-DF2, 0.49 (43%) in r²SCAN+rVV10, 0.33 (29%) in optB88-vdW and 0.29 (25%) in RPBE. In rev-vdW-DF2, all of them were too strong. RPBE's error is mostly that of NH₃ and two alkanes, which it binds too weakly or not at all. In rev-vdW-DF2, 7 differences between them of over 0.2 eV (0.61 on average) were 25% off, and 100% had the right sign. So rev-vdW-DF2 missed our pass mark (0.2 eV and 25%, with differences under 50% off and 85% right in sign). Trends between faces are barely tested. No measured case had a halogen, a precursor or a large ligand, or was on Mo or a compound.", "A random 75 early fragments were searched again, about three times as hard and from another seed. In rev-vdW-DF2 that found a state over 0.1 eV lower (3% of a mean formation energy) in 6 of them, by at most 0.8 eV. The larger ones among them had had about 50 to 65 starts on PET-MAD, where later ones have 112."], "adsorption_energy_eV": {"reaction": "SiF3CH3(g) → SiF3CH3*", "rev-vdW-DF2": -0.42, "r²SCAN+rVV10": -0.61, "optB88-vdW": -0.51, "RPBE": 0.15, "range": "0.76 eV, 180% of their mean size (0.19 eV without RPBE)", "signs": "differ, but only by RPBE's"}, "formation_energy_eV": {"reaction": "CH4(g) + SiH4(g) + 3 HF(g) → SiF3CH3* + 4 H2(g)", "rev-vdW-DF2": -4.29, "r²SCAN+rVV10": -4.73, "optB88-vdW": -4.53, "RPBE": -3.23, "range": "1.50 eV, 36% of their mean size (0.44 eV without RPBE)", "signs": "agree"}, "desorption": {"about": "Whole, by detailed balance with an ideal gas, assuming that every collision sticks with no barrier, on 15 sites a nm². It may react sooner. The adsorbate's atoms vibrate harmonically on a rigid slab, with imaginary modes and those under 50 cm⁻¹ raised to that, which understates the entropy of what is loosely bound.", "°C": [200, 300, 400], "rev-vdW-DF2_zero_point_change_on_adsorbing_eV": 0.01, "free_energy_of_adsorption_at_10_Pa_eV": {"rev-vdW-DF2": [0.74, 0.97, 1.19], "r²SCAN+rVV10": [0.55, 0.78, 1.01], "optB88-vdW": [0.66, 0.89, 1.11]}, "log10_rate_constant_per_s": {"rev-vdW-DF2": [11.8, 12.4, 12.8], "r²SCAN+rVV10": [9.8, 10.8, 11.4], "optB88-vdW": [10.9, 11.6, 12.1], "range": [2.0, 1.6, 1.4]}, "unbound_at_this_structure_or_too_weakly_bound_for_a_rate_in": ["RPBE"]}, "in_rev-vdW-DF2": {"bonded": "no bond to the slab", "bonds_to_the_slab_Å": "none, and the nearest contact is 2.46 Å", "own_bonds_Å": {"C1–H2": 1.1, "C1–H3": 1.1, "C1–H4": 1.1, "C1–Si5": 1.83, "Si5–F6": 1.61, "Si5–F7": 1.61, "Si5–F8": 1.59}, "bader_charge_e": -0.05, "bader_charges_e": {"C1": -0.8, "H2": 0.05, "H3": 0.05, "H4": 0.05, "Si5": 3.16, "F6": -0.86, "F7": -0.86, "F8": -0.84}, "work_function_eV": {"clean": 4.95, "with_it": 4.62}, "largest_move_of_a_slab_atom_Å": 0.08, "wavenumbers_cm-1": "23 25 50 62 73 76 129 212 216 299 319 359 662 764 767 851 878 934 1262 1394 1395 2949 3026 3034", "poses_and_their_eV_above_it_on_the_structures_mesh": [["no bond to the slab", 0.0], ["no bond to the slab", 0.02], ["no bond to the slab", 0.06]], "structure_Å": "C1 0.00 0.00 2.83; H2 0.35 -0.94 3.29; H3 -0.95 0.29 3.30; H4 -0.19 -0.19 1.76; Si5 1.24 1.32 3.06; F6 0.80 2.72 2.42; F7 2.67 0.96 2.41; F8 1.53 1.62 4.59"}, "run_times": ["a search for a fragment's poses with the learned potential PET-MAD (80 atoms): 394 s on 16 vCPUs (AMD EPYC).", "relaxations with a learned potential, and not DFT (80 atoms): 16 s on one shared H100.", "rev-vdW-DF2 relaxation of a slab, 6 runs (72 to 80 atoms): 23 to 565 s each on 16 vCPUs (AMD EPYC, Intel Xeon).", "rev-vdW-DF2 single point on a slab, with a search for lower electronic states, 3 runs (72 to 80 atoms): 17 to 378 s each on 16 vCPUs (AMD EPYC).", "r²SCAN+rVV10 single point on a slab, with a search for lower electronic states, 2 runs (72 to 80 atoms): 100 to 173 s each on 16 vCPUs (AMD EPYC).", "optB88-vdW single point on a slab, with a search for lower electronic states, 2 runs (72 to 80 atoms): 37 to 170 s each on 16 vCPUs (AMD EPYC, Intel Xeon).", "RPBE single point on a slab, with a search for lower electronic states, 2 runs (72 to 80 atoms): 30 to 51 s each on 16 vCPUs (AMD EPYC).", "rev-vdW-DF2 force constants of an adsorbate by finite differences in the DFT code, 2 runs (80 atoms): 330 to 723 s each on 16 vCPUs (AMD EPYC, Intel Xeon)."]}